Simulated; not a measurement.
{"formula": "Hf3Al4C6", "space_group": "R-3m", "property": "orbital make-up of the electronic states", "method": {"name": "r²SCAN, with Löwdin's projections of the states", "program": "our DFT code", "known_error": "In our tests on 61 crystals, our DFT code and VASP agreed within 0.05 eV on a centre and 1 point on a share nine times in ten, but another choice of orbitals often changes a share by 10 to 60% of itself, and typically moves a centre by 0.1 eV, or by 0.3 for an early metal's d and 0.7 for a metal's p."}, "notes": ["Our DFT code projects the states on free atoms' orbitals, made orthogonal by Löwdin's method, and our own script averages over energy, so counts and shares are approximate.", "A shell's centre is the mean energy of the middle 80% of its filled states, over all its element's atoms, and its marks are the means around their 10% and 90% points. Its count includes its share of the bonds, so a formally empty shell has one too.", "Energies are from the Fermi level, and states are counted down to −17 eV. A shell may have gaps between its marks, so its centre is a mean and needn't be a level. Weight in a distant band can pull a mark far out, and the centre too.", "Densities of states are of both spins, and are converged to about 5%, except beside narrow peaks and in dips. Those at the Fermi level are averaged over about 0.1 eV, so beside a steep edge they take in its tail.", "The rest of the states lies in shells that aren't named, such as most elements' outer s, or in no orbital, as between the atoms. Most metals' empty p shells aren't projected on, so their neighbours' counts and shares take in part of that weight.", "These states are calculated without spin–orbit coupling, which would split Hf 5d."], "structure": {"cell": {"a": 3.312, "c": 48.865}, "sites": [["Hf", "3a", 0, 0, 0], ["Hf", "6c", 0, 0, 0.3879], ["Al", "6c", 0, 0, 0.1478], ["Al", "6c", 0, 0, 0.2319], ["C", "6c", 0, 0, 0.0827], ["C", "6c", 0, 0, 0.1923], ["C", "6c", 0, 0, 0.3059]], "relaxed_in": "r²SCAN", "starting_structure": "a calculated one from the Materials Project"}, "values": {"filled_shells": {"Hf 5d": {"electrons_per_atom": 2.7, "centre_eV": null, "lower_mark_eV": null, "upper_mark_eV": -1.5}, "Al 3p": {"electrons_per_atom": 1.5, "centre_eV": null, "lower_mark_eV": null, "upper_mark_eV": -1.5}, "C 2p": {"electrons_per_atom": 3.7, "centre_eV": -2.87, "lower_mark_eV": -5.5, "upper_mark_eV": -0.9}}, "states_at_the_fermi_level_per_eV_per_atom": 0.14, "mean_states_per_eV_per_atom_in_ranges_from_the_fermi_level": {"−1.5 to 0 eV": 0.33, "−0.3 to 0 eV": 0.16, "0 to 0.3 eV": 0.1, "0 to 1.5 eV": 0.092}, "shares_at_the_fermi_level_percent": {"C 2p": 73, "Hf 5d": 20, "Al 3p": 3, "the rest": 5}, "states_at_the_fermi_level_per_eV_per_atom_of_its_element": {"Hf 5d": 0.12, "Al 3p": 0.015, "C 2p": 0.21}}, "ground_state": {"method": "r²SCAN", "program": "our DFT code", "energy_above_hull_meV_per_atom": 20, "magnetic_order": "none"}, "notes_on_the_results": {"notes": ["Part of Hf 5d lies far down, among the s bands, which pull its lower mark down to −10.4 eV, and can pull its centre too, which comes out at −3.99 eV, so neither is given as a value.", "Part of Al 3p lies far down, among the s bands, which pull its lower mark down to −12.0 eV, and can pull its centre too, which comes out at −6.21 eV, so neither is given as a value.", "Within 1.5 eV of the Fermi level the density of states, per eV and atom and averaged over about 0.1 eV, is highest (0.60) at the lower end of that range. Within 1.5 eV of the Fermi level it is lowest (0.060) at +0.50 eV."]}, "run_times": {"this_property": ["Our DFT code, r²SCAN single point with density of states (13 atoms, 12×12×12 k-mesh, 23×23×23 k-mesh for the density of states): 68 s on 16 vCPUs (AMD EPYC)."]}}